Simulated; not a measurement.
{"formula": "Ti3O5", "space_group": "Cmcm", "property": "vacancy", "of": {"defect": "O vacancy", "charge": 0}, "method": {"name": "r²SCAN+U (U = 1.4 eV on Ti) supercell, relaxed in a fixed cell", "program": "dft", "known_error": ""}, "notes": ["Those differ slightly, which adds to the error of any difference between the runs, and can by itself fail a check.", "Only the neutral defect was calculated, though in a crystal with a gap a charged one may cost less.", "An element's sites are numbered in the order in which the structure lists them.", "The remaining notes are on the crystal's structure and ground state.", "r²SCAN+U can choose the wrong magnetic order, or give one to a crystal that really has none.", "A U can give moments to a compound with one d electron that really has none, as it does the metal SrVO₃, and VO₂, whose ions really pair."], "caution": "The crystal's structure or ground state is in some doubt; see the notes after the results.", "values": {"formation_energy_with_its_atom_put_in_its_element_eV": null, "element_as": null, "change_of_net_moment_muB": null}, "structure": {"cell": {"a": 3.76, "b": 9.893, "c": 10.068}, "sites": [["Ti", "4c", 0, 0.2018, 0.25], ["Ti", "8f", 0, 0.1275, 0.5601], ["O", "4c", 0, 0.7815, 0.25], ["O", "8f", 0, 0.0531, 0.1209], ["O", "8f", 0, 0.3188, 0.065]], "relaxed_in": "r²SCAN+U (U = 1.4 eV on Ti)", "starting_structure": "a calculated one from the Materials Project"}, "ground_state": {"method": "r²SCAN+U", "program": "dft", "energy_above_hull_meV_per_atom": 11, "magnetic_order": "antiferromagnetic"}, "notes_on_the_results": {"notes": ["Its energy isn't settled. The crystal itself has a lower form, into which the defect lets it relax. With the atom put back, the supercell of 96 atoms relaxes to 14 meV per atom under the crystal, or 1.35 eV in all. There O has moved furthest, by 0.19 Å, and to within 0.1 Å the space group is P2_1/m. In a supercell of 96 atoms that repeats every 10.1 Å, the calculation gave 6.26 eV for the vacancy on O1, against O₂'s fitted energy. The vacancy is set against the supercell relaxed without it, which lies 1.35 eV under the undistorted crystal. A lone vacancy's energy in this crystal may be very different, so nothing here counts as a value. A learned potential (PET-OMat) gave DFT its first guess.", "The remaining notes are on the crystal's structure and ground state.", "The crystal lies 11 meV per atom above another structure of this formula, one from our own calculations in space group Cmc2_1."]}, "run_times": {"this_property": ["The learned potential PET-OMat, relaxations of a supercell with a vacancy (95 atoms, 3 defect positions): 68 s on 16 vCPUs (AMD EPYC).", "r²SCAN+U relaxation in a fixed cell, 18 runs (12 k-points, spin-polarised): from 10 min (95 atoms, 13 steps) to 44 min (95 atoms, 45 steps) on 16 vCPUs (AMD EPYC), summing to 7.2 h.", "r²SCAN+U single point, 11 runs (spin-polarised): from 47 s (32 atoms, 108 k-points) to 16 min (96 atoms, 36 k-points) on 16 vCPUs (AMD EPYC), summing to 66 min.", "r²SCAN+U relaxation in a fixed cell (95 atoms, 12 k-points, spin-polarised, 26 steps): 2.7 h on 16 vCPUs (AMD EPYC).", "r²SCAN+U relaxation in a fixed cell, with its SCF unconverged (95 atoms, 12 k-points, spin-polarised, 11 steps): 1.9 h on 16 vCPUs (AMD EPYC).", "Together these used 206 vCPU-hours.", "Its runs, timed or not, include those on the perfect crystal, but not any shared ones behind its element's energy."]}}